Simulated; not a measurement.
{"formula": "Ca5(AsO4)3(O2)", "space_group": "P6_3/m", "property": "relaxed structure and formation energy", "method": {"name": "r²SCAN", "program": "dft", "known_error": "On oxides and halides in our tests, it missed measured formation enthalpies by 0.07 eV per atom and volumes by 1% on average. Its competing phases and elements may have used any of our builds. Put on one zero, their energies agreed within 0.13 meV per atom in nine of ten, but about one magnetic run in fifty ended in another state."}, "notes": ["A learned potential took the relaxation's first steps, and DFT finished it. No distortion of lower symmetry was looked for, except any that an order of spins or orbitals brings, so the crystal may be unstable against one.", "The hull is built from a list of measured and predicted phases of these elements, in the same method. Most of those were relaxed by a learned potential and then loosely by DFT, which in a few left the potential's cell as it was.", "A label such as Ca1 counts that element's sites, in the structure's order.", "The formation energy is relative to fcc Ca, black As (not its usual form) and O₂ molecules.", "Our list of phases has no other structure of this formula, so none was compared.", "The relaxed crystal is itself among the listed phases, one from the Materials Project.", "r²SCAN can give a metal moments that are too large, or that the real one lacks, and can choose the wrong order."], "caution": "Some of these results are doubtful; see the notes after them.", "structure": {"cell": {"a": 9.819, "c": 6.92}, "sites": [["Ca", "4f", "1/3", "2/3", 0.0029], ["Ca", "6h", 0.2518, 0.0109, 0.25], ["As", "6h", 0.4043, 0.3753, 0.25], ["O", "4e", 0, 0, 0.0949], ["O", "6h", 0.1651, 0.6648, 0.25], ["O", "6h", 0.5294, 0.1334, 0.25], ["O", "12i", 0.0901, 0.3445, 0.5562]], "relaxed_in": "r²SCAN", "before_relaxation": {"source": "a calculated one from the Alexandria database", "space_group": "P6_3/m", "cell": {"a": 10.059, "c": 6.945}, "sites": [["Ca", "4f", "1/3", "2/3", 0.0031], ["Ca", "6h", 0.257, 0.0205, 0.25], ["As", "6h", 0.406, 0.3783, 0.25], ["O", "4e", 0, 0, 0.0962], ["O", "6h", 0.164, 0.6568, 0.25], ["O", "6h", 0.5314, 0.1363, 0.25], ["O", "12i", 0.0872, 0.3438, 0.5543]]}}, "values": {"formation_energy_eV_per_atom": -2.371, "energy_above_hull_meV_per_atom": 0, "cohesive_energy_eV_per_atom": 5.04, "band_gap_eV": 0.0, "states_at_fermi_level_per_eV_per_atom": 0.05, "unenhanced_sommerfeld_coefficient_mJ_per_K2_per_mol_of_atoms": 0.12, "density_g_per_cm3": 3.73, "volume_Å3_per_atom": 13.13, "magnetic_order": "ferromagnetic", "kind_of_order_is_decided_in_this_method": false, "net_moment_μB_per_formula_unit": 1.0, "dimensions_of_bonding": 3, "is_polar": false, "nearest_neighbours_Å": {"O–O": 1.31, "As–O": 1.67, "Ca–O": 2.34}, "neighbours": {"Ca1": "9 O (3 at 2.37, 3 at 2.47 and 3 at 2.89 Å)", "Ca2": "8 O (7 at 2.34 to 2.65 and 1 at 3.06 Å) [2 more O at 3.40 Å]", "As": "4 O (1 at 1.67, 2 at 1.69 and 1 at 1.70 Å) [AsO₄ tetrahedron, angles 105 to 113°]", "O1": "1 O at 1.31 Å and 3 Ca at 2.65 Å", "O2 and O4": "1 As at 1.67 to 1.69 Å and 3 Ca (2 at 2.34 to 2.48 and 1 at 2.89 to 3.06 Å)", "O3": "1 As at 1.70 Å and 3 Ca (1 at 2.37 and 2 at 2.47 Å)"}, "shortest_distances_of_other_pairs_Å": {"Ca–As": 3.11, "Ca–Ca": 3.42}, "lowest_mixture_of_other_formulas": [{"formula": "Ca3(AsO4)2", "space_group": "R3", "share_of_atoms": 0.886, "formation_energy_eV_per_atom": -2.496, "structure_is_from": "the Materials Project"}, {"formula": "CaO2", "space_group": "C2/c", "share_of_atoms": 0.068, "formation_energy_eV_per_atom": -2.161, "structure_is_from": "OQMD"}, {"formula": "O2", "space_group": "C2/m", "share_of_atoms": 0.045, "formation_energy_eV_per_atom": -0.028, "structure_is_from": "the Materials Project"}], "energy_above_that_mixture_meV_per_atom": -10}, "notes_on_the_results": {"notes": ["The states at the Fermi level are averaged over about 0.1 eV. Its bands overlap so little that this average may be what gives it most of them, so they and the Sommerfeld coefficient are only rough.", "Another state ties with parallel spins, which are shown by convention.", "Through its 9 O, Ca1 shares faces with 2 Ca, edges with 6 Ca and 3 As, and corners with 3 As. Through its 8 O, Ca2 shares edges with 6 Ca and 1 As, and corners with 4 Ca and 4 As. Through its 4 O, As shares edges with 3 Ca, and corners with 6 Ca.", "The magnetic order is undecided, since the lowest states are too close to rank with confidence.", "Any gap is under 0.05 eV, as the valence and conduction bands touch or nearly do. The crystal's O₂ or O₃ groups have unpaired electrons, which r²SCAN spreads into a band. The superoxides of K, Rb and Cs are really insulators (Kováčik et al., 2012, arXiv:1206.1423), and this crystal may well be one too."]}, "run_times": {"relaxation_and_ground_state": ["The learned potential PET-MAD, first guess at the structure, which DFT may not use (44 atoms): 21 s on 4 vCPUs (AMD EPYC).", "r²SCAN single point, 11 runs: from 12 s (44 atoms, 80 k-points, light settings) to 5.2 min (88 atoms, 144 k-points, spin-polarised) on 16 vCPUs (AMD EPYC), summing to 15 min.", "r²SCAN relaxation, 2 runs (spin-polarised): 64 s (44 atoms, 96 k-points, 7 steps) and 1.8 min (88 atoms, 24 k-points, 6 steps) on 16 vCPUs (AMD EPYC).", "r²SCAN single point (44 atoms, 80 k-points, spin-polarised, light settings): 1.8 min on 16 vCPUs (AMD EPYC).", "r²SCAN single point with band energies, 3 runs (44 atoms, 288 k-points, spin-polarised): from 60 s (bands at 19 k-points) to 1.8 min (bands at 82 k-points) on 16 vCPUs (AMD EPYC), summing to 3.8 min.", "Together these used 6.4 vCPU-hours."]}}